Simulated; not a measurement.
{"formula": "Sc5IrIn4", "space_group": "P4/mmm", "property": "surface energy and work function", "of": {"face": "(1 0 5)", "termination": "Sc, with Sc3IrIn4 at 0.27 Å beneath it as cut"}, "method": {"name": "r²SCAN on a slab", "program": "dft", "known_error": "In our r²SCAN tests on four faces of Fe and Ni, work functions were 0.25 to 1.0 eV too low, and Fe's mean surface energy matched measurement; other magnets' are untested."}, "notes": ["The slab was started in the crystal's magnetic order, and no other was tried at the face.", "The surface stress is rough: in our test on one face of a metal, it went from 0.8 to 1.9 N/m with the mesh and the thickness.", "The moments are sizes, for each element's outermost atoms, however deep those lie. Each is within a sphere whose radius is about 0.4 of its atom's shortest bond, so a change in that bond at the face changes the value by that alone.", "The cut breaks 19.1 Sc–In (3.12 to 3.20 Å), 7.2 Sc–Sc (3.17 to 3.30 Å), 4.8 In–In (3.17 Å), 4.8 Sc–Ir (2.79 Å) and 1.2 Ir–Ir (3.17 Å) bonds per nm², for the two new faces together.", "The slab is bare and stoichiometric. A learned potential (PET-OMat) chose its cut and starting positions, from which r²SCAN relaxed it. A reconstruction may have been missed, and no other thickness was tried.", "The values leave out spin–orbit coupling.", "The remaining notes are on the crystal's structure and ground state.", "r²SCAN can give a metal moments that are too large, or that the real one lacks, and can choose the wrong order."], "caution": "The crystal's structure or ground state is in some doubt; see the notes after the results.", "values": {"surface_energy_J_per_m2": 1.15, "work_function_eV": 3.95, "tensile_surface_stress_averaged_over_directions_N_per_m": 1.6, "outer_atoms_move_out_from_slab_middle_A": {"Sc": 0.11}, "moment_within_spheres_of_topmost_atoms_μB": {"Sc": 0.0}, "their_moment_within_spheres_in_the_crystal_μB": {"Sc": 0.01}}, "structure": {"cell": {"a": 3.174, "c": 21.013}, "sites": [["Sc", "1a", 0, 0, 0], ["Sc", "2g", 0, 0, 0.2096], ["Sc", "2g", 0, 0, 0.4215], ["Ir", "1d", 0.5, 0.5, 0.5], ["In", "2h", 0.5, 0.5, 0.1045], ["In", "2h", 0.5, 0.5, 0.3128]], "relaxed_in": "r²SCAN", "starting_structure": "a calculated one from the Alexandria database", "slab": {"atoms": 50, "thickness_A": 12.7, "surface_cell": {"a": 3.17, "b": 26.33, "gamma": 90.0}}}, "ground_state": {"method": "r²SCAN", "program": "dft", "energy_above_hull_meV_per_atom": 4, "magnetic_order": "ferrimagnetic", "kind_of_order_is_decided_in_this_method": false}, "notes_on_the_results": {"notes": ["The remaining notes are on the crystal's structure and ground state.", "The magnetic order is undecided, since the lowest states are too close to rank with confidence."]}, "run_times": {"this_property": ["The learned potential PET-OMat, first guess at the structure, which DFT may not use (10 atoms): 7 s on 4 vCPUs (AMD EPYC).", "The learned potential PET-OMat, screening and relaxations of candidate slabs, 4 runs: from 30 s (at most 96 atoms, 1 face) to 2.4 min (at most 96 atoms, 14 faces) on 16 vCPUs (AMD EPYC), summing to 4.4 min.", "r²SCAN relaxation in a fixed cell, 4 runs (spin-polarised, cell with vacuum): from 21 s (10 atoms, 144 k-points, 5 steps) to 7.2 min (50 atoms, 24 k-points, 6 steps) on 16 vCPUs, summing to 17 min.", "r²SCAN single point, 7 runs (spin-polarised): from 20 s (10 atoms, 1,296 k-points) to 5.1 min (50 atoms, 54 k-points, cell with vacuum) on 16 vCPUs, summing to 17 min.", "Together these used 10 vCPU-hours.", "These runs were for 4 cuts of its faces together."]}}